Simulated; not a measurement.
{"formula": "KCeSe4", "space_group": "P4/nbm", "property": "altermagnetism and spin splitting", "method": {"name": "r²SCAN+rVV10", "program": "dft", "known_error": "Its classing of a given order agreed with a second analysis for all 137 antiferromagnets in our tests, so it is as sure as the calculated order and structure."}, "notes": ["These values belong to the calculated collinear order, which may well not be the real one, and another order would have others.", "In the calculated order, spins are opposed in half of the Ce–Ce pairs at 4.51 Å and in all at 6.37 Å. The real crystal's pattern can be another.", "The remaining notes are on the crystal's structure and ground state.", "r²SCAN leaves the 4f electron of trivalent Ce at the Fermi level, which can make an insulator a metal. A partly filled 4f shell has several states in r²SCAN, and a calculation can end in one that is up to 0.1 eV per atom above the lowest.", "Beside the open 4f shell of trivalent Ce, Eu or Yb, the gap in r²SCAN+rVV10 usually opens at the 4f levels, and was 4 to 8 times too narrow in our tests on five oxides.", "r²SCAN+rVV10 can choose the wrong magnetic order, or give one to a crystal that really has none."], "caution": "The crystal's structure or ground state is in some doubt; see the notes after the results.", "structure": {"origin_choice": 2, "cell": {"a": 6.372, "c": 8.245}, "sites": [["K", "2a", 0.25, 0.25, 0], ["Ce", "2b", 0.25, 0.25, 0.5], ["Se", "8m", 0.1169, 0.8831, 0.2827]], "relaxed_in": "r²SCAN+rVV10", "starting_structure": "a calculated one from the Materials Project"}, "values": {"is_altermagnet": false, "largest_spin_moment_within_a_sphere_μB": 0.95}, "ground_state": {"method": "r²SCAN+rVV10", "program": "dft", "energy_above_hull_meV_per_atom": 21, "magnetic_order": "antiferromagnetic", "kind_of_order_is_decided_in_this_method": false}, "notes_on_the_results": {"notes": ["It isn't an altermagnet, since a translation takes one spin's atoms to the other's, which makes the two spins' bands the same at every k-point. None of the orders that were searched is one.", "The remaining notes are on the crystal's structure and ground state.", "The magnetic order is undecided, since the lowest states are too close to rank with confidence.", "The gap depends on the order: in r²SCAN+rVV10 and on the same k-points, another state, with a net moment of 1.0 μB per formula unit, has a gap that is 0.16 eV narrower."]}}